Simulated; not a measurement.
{"formula": "La6RhZn5", "space_group": "Immm", "property": "plasma frequency and Fermi velocity", "method": {"name": "r²SCAN", "program": "The DFT code and BoltzTraP2 26.3.1", "known_error": "In our tests on 28 metals, its plasma frequencies missed the measured ones by 13% in the median and were mostly too high, most of all in the magnets Fe and FeSn, at 1.7 and 2.6 times the measured."}, "notes": ["BoltzTraP2 interpolated the bands from 2044 irreducible k-points. The sums over the Fermi surface are at 300 K, without spin–orbit coupling. The plasma frequency is Drude's, unscreened. All electrons are taken to have one mean free path λ, which isn't calculated. Correlations that make electrons heavier are left out."], "values": {"plasma_frequency_eV": 2.86, "rms_fermi_velocity_1e5_m_per_s": 3.34, "resistivity_times_mean_free_path_1e-16_ohm_m2": 22.3, "lowest_plasma_frequency_eV": 2.69, "highest_plasma_frequency_eV": 3.06, "resistivity_times_mean_free_path_along_best_axis_1e-16_ohm_m2": 18.9, "resistivity_times_mean_free_path_along_worst_axis_1e-16_ohm_m2": 25.6}, "structure": {"cell": {"a": 5.268, "b": 7.443, "c": 15.785}, "sites": [["La", "4g", 0, 0.2376, 0], ["La", "8l", 0, 0.2609, 0.3417], ["Rh", "2b", 0, 0.5, 0.5], ["Zn", "2c", 0.5, 0.5, 0], ["Zn", "4i", 0, 0, 0.1833], ["Zn", "4j", 0.5, 0, 0.3286]], "relaxed_in": "r²SCAN", "starting_structure": "a calculated one from the Alexandria database"}, "ground_state": {"method": "r²SCAN", "program": "dft", "energy_above_hull_meV_per_atom": 22, "magnetic_order": "none"}, "notes_on_the_results": {"notes": ["The plasma frequency is 3.06 eV along a, 2.83 along b and 2.69 along c, with a root mean square of 2.86. On their own k-mesh, these sums have 0.72 states per eV and atom at the Fermi level.", "The resistivity times λ is 18.9 × 10⁻¹⁶ Ω m² along a, 23.5 along b and 25.6 along c, with a harmonic mean of 22.3."]}, "run_times": {"this_property": ["r²SCAN single point with band energies, 10 runs (12 atoms, 144 k-points): from 15 s (bands at 50 k-points) to 60 s (bands at 1,022 k-points) on 16 vCPUs (AMD EPYC), summing to 6.8 min.", "BoltzTraP2, band interpolation and Boltzmann transport, 5 runs (12 atoms, 7 bands): from 3 s (50 irreducible k-points) to 21 s (2,044 irreducible k-points) on 4 vCPUs (AMD EPYC), summing to 38 s.", "Together these used 1.9 vCPU-hours."]}}